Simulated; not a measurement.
{"step": "CCH2CH2C* → 2 CH2C*", "face": "Ir(111)", "about": "Part of a network of reactions for the thermal atomic layer deposition of Ir on itself. The slab was cut from the crystal at rev-vdW-DF2's lattice (a = 3.859 Å), and is 11.1 Å thick, with its lowest 67% of atoms held. In rev-vdW-DF2's tests of this slab with Cl, CO and an adatom, a finer k-mesh than the energies' moved an energy of adsorption by up to 0.02 eV (1.0%), a wider cell (where the site was the same) by 0.05 eV (2.3%), and more held layers by 0.06 eV (2.9%), where the percentages are of those energies' mean size.", "method": "Plane-wave PAW DFT in our DFT code. rev-vdW-DF2 made the structures and vibrations, from starts that learned potentials proposed, and r²SCAN+rVV10, optB88-vdW and RPBE are single points on those structures. optB88-vdW is close kin to rev-vdW-DF2, so their agreement shows little, and RPBE has no dispersion, so it binds large fragments too weakly. A star marks what is adsorbed. Each fragment is alone in its cell on a clean face, where a film that grows is crowded and rough. Energies are electronic, with no zero-point energy unless they say so. The slab is Ir96, with its lowest 64 atoms held, in a cell of 1.03 nm² by 27.5 Å, with a dipole correction. Its k-mesh is 2×2 shifted for structures and 3×3 shifted for energies, which are extrapolated from a Gaussian smearing of 0.2 eV. Each energy had a search for lower electronic states. rev-vdW-DF2's also tested for a magnet, and the other methods have spin only where it found one. Wavenumbers are with the slab held still, so by the reduced mass the stretch of a bond to one of its atoms is too low, by up to about half where that atom is much the lighter. Reactants and products are each at their lowest found, and apart, from runs that aren't among those timed here. Atoms count as bonded within 1.22 times the sum of their covalent radii plus 0.1 Å, and hollows of different stacking aren't told apart.", "search": "The learned potential PET-MAD began 18 scans and 40 guesses with the bonds half made, and refined the lowest, which it also tried at 24 other places. Another learned potential climbed from 32 copies of the lowest tops. DFT tried 3 of the lowest paths, and a lower one may exist. Moves between sites and conformers are taken to be faster than the step. One calculator jumped between all these structures, which is the likely cause of any warning on its trajectory's energy.", "known_errors": ["Against 15 barriers of small molecules on Ru, Rh, Ir and NiAl, derived from measurements (three are those of functionals that match molecular beams, one of them RPBE), the mean absolute error was 0.41 eV (46% of the mean size) in rev-vdW-DF2, 0.50 (55%) in r²SCAN+rVV10, 0.35 (39%) in optB88-vdW and 0.16 (18%) in RPBE. On average rev-vdW-DF2 put the 7 from the gas 0.56 eV (77%) too low, the 5 splittings on the surface 0.29 eV (31%) too low and the 3 recombinations 0.28 eV (22%) too high. In rev-vdW-DF2, 29 differences between them of over 0.2 eV (0.87 on average) were 58% off, and 86% had the right sign. So rev-vdW-DF2 missed our pass mark (0.2 eV and 25%, with differences under 50% off and 85% right in sign). RPBE met it. Trends between faces are barely tested. No measured case had a halogen, a precursor or a large ligand, or was on Mo or a silicide.", "A random 162 steps were searched again on PET-MAD alone, about three times as hard and from another seed. In rev-vdW-DF2 its top was over 0.1 eV lower (about 14% of a typical barrier) in 24, and that much higher in 11. Only 10 of the lower ones were converged saddles that lead to the products, and those were at most 0.5 eV lower.", "As a test of the program alone, VASP made r²SCAN+rVV10 single points on the same structures for 1099 steps of smaller fragments without spin. Its barriers differed from our DFT code's by a mean 0.004 eV (0.6% of their mean size), and by at most 0.03."], "outcome": "The top is a saddle that was converged on DFT's forces, with a negative curvature along its mode. DFT relaxations from its two sides gave the structures before and after it. Those could stop at 0.05 eV/Å, so either may be a shelf and no true minimum.", "top_above_the_reactants_eV": {"rev-vdW-DF2": 1.54, "r²SCAN+rVV10": 1.64, "optB88-vdW": 1.48, "RPBE": 1.57, "range": "0.16 eV, 10% of their mean size (0.16 eV without RPBE)"}, "reaction_energy_eV": {"rev-vdW-DF2": 0.07, "r²SCAN+rVV10": -0.09, "optB88-vdW": 0.09, "RPBE": 0.15, "range": "0.24 eV, of values near zero (0.18 eV without RPBE)", "signs": "differ"}, "rates": {"about": "By transition-state theory, at kT/h over the highest in free energy of the top and the two sides, with no tunnelling, diffusion or count of equivalent paths. Where two fragments meet, a constant is per site, and is to be multiplied by both coverages. The adsorbate's atoms vibrate harmonically on a rigid slab, with imaginary modes and those under 50 cm⁻¹ raised to that, which understates the entropy of what is loosely bound.", "°C": [200, 300, 400], "forward": {"rev-vdW-DF2_zero_point_change_to_the_top_eV": -0.15, "rev-vdW-DF2_prefactor_over_the_top_at_300_°C_per_s": "4.2e+13", "log10_rate_constant_per_s": {"rev-vdW-DF2": [-1.3, 1.5, 3.4], "r²SCAN+rVV10": [-2.4, 0.6, 2.6], "optB88-vdW": [-0.7, 1.9, 3.8], "RPBE": [-1.6, 1.2, 3.1], "range": [1.7, 1.3, 1.2], "range_without_RPBE": [1.7, 1.3, 1.2]}}, "backward": {"rev-vdW-DF2_zero_point_change_to_the_top_eV": -0.09, "rev-vdW-DF2_prefactor_over_the_top_at_300_°C_per_s": "3.3e+13", "log10_rate_constant_per_s": {"rev-vdW-DF2": [-1.2, 1.4, 3.3], "r²SCAN+rVV10": [-4.1, -0.9, 1.3], "optB88-vdW": [-0.4, 2.1, 3.9], "RPBE": [-0.7, 1.9, 3.7], "range": [3.7, 3.0, 2.6], "range_without_RPBE": [3.7, 3.0, 2.6]}}}, "in_rev-vdW-DF2": {"apart": {"CCH2CH2C*": "C to 3 Ir (×2)", "CH2C*": "C to 3 Ir; C to 1 Ir"}, "along_the_path": {"before": {"eV_against_the_top_on_the_structures_mesh": -1.52, "parting_C2–C5_Å": 1.58, "bonded": "C to 3 Ir (×2)"}, "top": {"eV_against_the_top_on_the_structures_mesh": 0.0, "parting_C2–C5_Å": 2.67, "bonded": "C to 3 Ir (×2)"}, "after": {"eV_against_the_top_on_the_structures_mesh": -1.19, "parting_C2–C5_Å": 4.67, "bonded": "C to 3 Ir (×2); C to 1 Ir (×2)"}}, "at_the_top": {"bonds_to_the_slab_Å": {"C1–Ir(s)": [2.01, 2.06, 2.08], "C8–Ir(s)": [2.01, 2.06, 2.08]}, "own_bonds_Å": {"C1–C2": 1.39, "C2–H3": 1.09, "C2–H4": 1.09, "C5–H6": 1.09, "C5–H7": 1.09, "C5–C8": 1.39}, "bader_charge_e": -0.49, "bader_charges_e": {"C1": -0.35, "C2": -0.03, "H3": 0.07, "H4": 0.07, "C5": -0.03, "H6": 0.07, "H7": 0.07, "C8": -0.35}, "work_function_eV": {"clean": 5.75, "with_it": 4.88}, "d_band_centre_of_the_bonded_atoms_when_clean_eV": -2.13, "largest_move_of_a_slab_atom_Å": 0.11, "wavenumbers_cm-1": "293i 128 165 196 327 367 414 420 427 440 463 512 765 828 960 964 1254 1276 1409 1411 3024 3025 3118 3121", "structure_Å": "C1 0.00 0.00 1.35; C2 -0.10 0.08 2.73; H3 0.43 -0.64 3.37; H4 -0.87 0.70 3.18; C5 1.24 2.39 2.73; H6 2.12 2.30 3.37; H7 0.32 2.76 3.19; C8 1.36 2.36 1.35; Ir(s) -1.47 -0.77 0.08; Ir(s) -0.12 1.64 0.10; Ir(s) 1.34 -0.80 0.08; Ir(s) 2.73 1.59 0.08; Ir(s) 1.29 4.01 0.08"}}, "run_times": ["a search for a fragment's poses with the learned potential PET-MAD (104 atoms): 785 s on 16 vCPUs (AMD EPYC).", "a search for a step's saddles with the learned potential PET-MAD (104 atoms): 1,380 s on 16 vCPUs (AMD EPYC).", "rev-vdW-DF2 search for a saddle and its ends in our DFT code, with the learned potential PET-MAD choosing the steps, 2 runs (104 atoms): 622 to 1,154 s each on 16 vCPUs (AMD EPYC).", "rev-vdW-DF2 relaxation of a slab in our DFT code (96 atoms): 58 s on 16 vCPUs (AMD EPYC).", "rev-vdW-DF2 single point on a slab in our DFT code, with a search for lower electronic states, 3 runs (96 to 104 atoms): 30 to 544 s each on 16 vCPUs (AMD EPYC).", "r²SCAN+rVV10 single point on a slab in our DFT code, with a search for lower electronic states, 2 runs (96 to 104 atoms): 206 to 332 s each on 16 vCPUs (AMD EPYC).", "optB88-vdW single point on a slab in our DFT code, with a search for lower electronic states, 2 runs (96 to 104 atoms): 52 to 83 s each on 16 vCPUs (AMD EPYC).", "RPBE single point on a slab in our DFT code, with a search for lower electronic states, 2 runs (96 to 104 atoms): 39 to 80 s each on 16 vCPUs (AMD EPYC).", "searches for saddles and their ends with a learned potential, and not DFT (104 atoms): 27 s on one shared H100.", "rev-vdW-DF2 force constants of an adsorbate by finite differences in our DFT code, 2 runs (104 atoms): 633 to 706 s each on 16 vCPUs (AMD EPYC)."]}